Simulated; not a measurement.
{"reaction": "Cu(acac)(NH3) → Cu(acac) + NH3", "what": "Loss of NH3 from (acetylacetonato)(ammine)copper as a neutral molecule, in the gas", "ligands": {"acac": "acetylacetonato", "NH3": "ammine"}, "about": "Each species is calculated as one uncharged molecule in vacuum, in its lowest form found, whatever its form in a real solid, liquid or vapour. Molecules are chosen to fill series, and some have never been made.", "series": ["Loss of L from Cu(acac)L as a neutral molecule, in the gas", "Loss of NH3 from Cu(NH3)Z as a neutral molecule, in the gas"], "method": {"program": "The DFT code, in Gaussian basis sets, with all electrons and scalar relativity (X2C).", "structures": "Shapes, conformers and spins were searched with the learned potential OrbMol-v2. The lowest few of each spin were then relaxed in PBE0-D3(BJ), which also gave the harmonic vibrations. That used x2c-TZVPPall on C and H, and the energies' basis on other atoms.", "energies": "Single points on those structures, each with a search for lower electronic states, in x2c-TZVPPall (quadruple zeta from K on) with added diffuse functions, and with no counterpoise correction. Open shells are unrestricted, and so is a singlet where that lowers it. Each species has the spin that is lowest in ωB97M-V, which is the main method. ωB97M(2) is a double hybrid. Its second-order term can fail badly for a partly filled d shell, above all in the first row.", "CCSD(T)": "On restricted Hartree–Fock orbitals, in x2c-TZVPPall, plus MP2's change on going to x2c-QZVPPall with added diffuse functions. Hf to Hg instead have cc-pwCVTZ-PP and cc-pwCVQZ-PP, with core potentials. The valence is correlated, with any shells just under it, and the rest is frozen. It isn't extrapolated to a complete basis.", "thermal_terms": "An ideal gas at 1 bar, of rigid rotors with PBE0-D3(BJ)'s unscaled harmonic vibrations. The entropy of modes under about 100 cm⁻¹ is damped by Grimme's formula. Only one conformer counts, so entropies and free energies of floppy molecules are rough. All the methods share these terms, and the spin–orbit shift.", "charges_and_bond_orders": "Intrinsic charges and spin populations come from the DFT code's own form of intrinsic atomic orbitals, and bond orders are Wiberg–Mayer indices in similar orbitals.", "spin_orbit_coupling": "Only degenerate radicals' first-order lowering is counted, from their PBE0 orbitals, or for a free atom from the DFT code's built-in PBE atom."}, "check_against_measurements": "On 25 measured binding enthalpies of neutral ligands (mostly CO on transition metals, and amines and ethers on group 13), ωB97M-V is off by a mean of 13 kJ/mol (12%), and misses the marks that were set beforehand. Its changes between like molecules are 52% off, and 23 of the 27 clear ones have the right sign. The other methods' mean errors are PBE0-D3(BJ) 14% (a miss), r²SCAN-D4 17% (a miss), ωB97M(2) 27% (a miss), CCSD(T) 9.9% on 18. CCSD(T)'s leaves out 2 cases with a free Cu atom or opposed spins, withheld by a rule made after this check showed that such values can be far off.", "check_of_the_search": "Of 139 random reactions that were searched again, with 2.5 times the effort and other random starts, 0 of 263 species and 2 of 32 saddles came out over 4 kJ/mol lower. The largest fall in a barrier was 41 kJ/mol (13%). The reaction enthalpies moved by a mean of 0.1 kJ/mol (0.04%). That leaves out 1 whose repeat hadn't ended.", "products_less_reactants": {"enthalpy_at_298_K_kJ_per_mol": {"ωB97M-V": 111.0, "PBE0-D3(BJ)": 114.7, "r²SCAN-D4": 126.0, "ωB97M(2)": 122.9, "CCSD(T)": 119.7}, "agreement": "The 5 values agree on its sign. They span 15 kJ/mol, or 13% of ωB97M-V's.", "its_parts_kJ_per_mol": {"ωB97M-V electronic energy": 120.0, "spin–orbit shift": 0.0, "PBE0-D3(BJ) zero-point energy": -10.6, "heating to 298 K": 1.7}, "PBE0-D3(BJ)_entropy_at_298_K_J_per_mol_K": 128, "ωB97M-V_Gibbs_energy_at_1_bar_kJ_per_mol": {"298 K": 73, "500 K": 45, "700 K": 18}, "D3(BJ)_dispersion's_part_of_PBE0's_value_kJ_per_mol": 5.5}, "the_broken_bond_in_PBE0-D3(BJ)": {"ligand": "NH3", "distances_Å": {"Cu–N": 1.924}, "bond_order": 0.35, "relaxed_force_constant_N_per_m": 151, "ligand's_intrinsic_charge_e": 0.16, "ligand's_Bader_charge_e": 0.14, "electronic_energy_to_part_the_unrelaxed_fragments_kJ_per_mol": 154, "their_relaxation_afterwards_kJ_per_mol": {"the rest": -30, "the ligand": 0}}, "ceilings_on_the_rate": {"method": "A rough ceiling, as no path was searched: the equilibrium constant, times the rate at which the two products would rejoin if every collision of hard spheres 5 Å across did so, and at most kT/h. A barrier to rejoining, a change of spin or the need to line up makes the real rate lower, perhaps by powers of ten. It's the forward rate alone, in the high-pressure limit, so a small molecule at a reactor's pressure can be far slower, and a surface far faster. The rates aren't checked against measurements, and an error of 10 kJ/mol changes one 8-fold at 300 °C. The methods share their entropies, whose error can be tenfold too, and isn't in the spread.", "200 °C": {"log10_of_the_rate_per_s": {"ωB97M-V": 4.6, "PBE0-D3(BJ)": 4.2, "r²SCAN-D4": 2.9, "ωB97M(2)": 3.3, "CCSD(T)": 3.6}, "spread_across_methods_in_powers_of_ten": 1.6, "in_ωB97M-V": {"set_by": "the products' parting", "ΔH_kJ_per_mol": 109, "log10_of_the_prefactor_of_exp(−ΔH/RT)_per_s": 16.6}}, "300 °C": {"log10_of_the_rate_per_s": {"ωB97M-V": 6.7, "PBE0-D3(BJ)": 6.4, "r²SCAN-D4": 5.3, "ωB97M(2)": 5.6, "CCSD(T)": 5.9}, "spread_across_methods_in_powers_of_ten": 1.4, "in_ωB97M-V": {"set_by": "the products' parting", "ΔH_kJ_per_mol": 108, "log10_of_the_prefactor_of_exp(−ΔH/RT)_per_s": 16.6}}, "400 °C": {"log10_of_the_rate_per_s": {"ωB97M-V": 8.2, "PBE0-D3(BJ)": 7.9, "r²SCAN-D4": 7.0, "ωB97M(2)": 7.3, "CCSD(T)": 7.5}, "spread_across_methods_in_powers_of_ten": 1.2, "in_ωB97M-V": {"set_by": "the products' parting", "ΔH_kJ_per_mol": 107, "log10_of_the_prefactor_of_exp(−ΔH/RT)_per_s": 16.5}}}, "species": [{"species": "Cu(acac)(NH3)", "name": "(acetylacetonato)(ammine)copper", "formula": "C5H10CuNO2", "spin": "singlet", "starts_relaxed": {"by the learned potential": 40, "by DFT, until clearly higher": 3}, "in_PBE0-D3(BJ)": {"bonds_to_the_centre": [{"ligand": "acac", "count": 1, "binds": "by 2 of its 2 possible donor atoms", "distances_Å": {"Cu–O": [1.854, 2.149]}, "sum_of_those_bonds'_orders": 0.43, "ligand's_intrinsic_charge_e": -0.79}, {"ligand": "NH3", "count": 1, "distances_Å": {"Cu–N": 1.924}, "bond_order": 0.35, "relaxed_force_constant_N_per_m": 151, "ligand's_intrinsic_charge_e": 0.16}], "angles_degrees": {"N–Cu–O": [93, 171], "O–Cu–O": [96]}, "centre's_charge_e": {"intrinsic": 0.63, "Bader": 0.64}, "dipole_moment_D": 3.82, "highest_filled_level_eV": -5.03, "orbital_gap_eV": 4.25, "zero_point_energy_kJ_per_mol": 396.7, "entropy_at_298_K_J_per_mol_K": 454, "strongest_harmonic_infrared_bands_[cm⁻¹,km/mol]": [[1193, 179], [1455, 186], [1519, 272], [1561, 441], [1662, 513]], "atoms_Å": "Cu 0.000 0.000 0.000; C -0.133 3.909 1.310; C 0.403 2.667 0.651; O -0.378 1.667 0.718; C 1.661 2.727 0.051; C 2.348 1.690 -0.618; C 3.709 2.008 -1.188; O 1.931 0.521 -0.785; H 0.553 4.751 1.241; H -0.338 3.695 2.361; H -1.084 4.177 0.847; H 2.168 3.681 0.106; H 4.444 1.328 -0.752; H 3.695 1.821 -2.263; H 4.018 3.036 -1.006; N 0.123 -1.811 -0.638; H -0.582 -2.069 -1.317; H 0.116 -2.516 0.089; H 1.030 -1.838 -1.097"}}, {"species": "Cu(acac)", "name": "(acetylacetonato)copper", "formula": "C5H7CuO2", "spin": "singlet", "spins_tried": ["singlet", "triplet"], "starts_relaxed": {"by the learned potential": 30, "by DFT, until clearly higher": 2}, "in_PBE0-D3(BJ)": {"bonds_to_the_centre": [{"ligand": "acac", "count": 1, "binds": "by 2 of its 2 possible donor atoms", "distances_Å": {"Cu–O": [1.877, 1.877]}, "sum_of_those_bonds'_orders": 0.59, "ligand's_intrinsic_charge_e": -0.72}], "angles_degrees": {"O–Cu–O": [115]}, "centre's_charge_e": {"intrinsic": 0.71, "Bader": 0.69}, "dipole_moment_D": 0.89, "highest_filled_level_eV": -5.9, "orbital_gap_eV": 4.65, "zero_point_energy_kJ_per_mol": 295.5, "entropy_at_298_K_J_per_mol_K": 389, "strongest_harmonic_infrared_bands_[cm⁻¹,km/mol]": [[1438, 440], [1470, 78], [1496, 187], [1552, 335], [1607, 384]], "atoms_Å": "Cu 0.000 0.000 0.000; C -3.545 -0.303 1.868; C -2.378 0.107 1.014; O -1.358 -0.647 1.123; C -2.526 1.251 0.203; C -1.638 1.881 -0.692; C -2.121 3.107 -1.413; O -0.445 1.539 -0.979; H -4.401 0.359 1.760; H -3.230 -0.323 2.913; H -3.837 -1.321 1.603; H -3.492 1.729 0.281; H -1.451 3.939 -1.186; H -3.139 3.381 -1.148; H -2.060 2.933 -2.489"}}, {"species": "NH3", "name": "ammonia", "formula": "H3N", "smiles": "N", "spin": "singlet"}], "run_times": ["search over shapes, conformers and spins, with the learned potential OrbMol-v2, 3 runs (4 to 19 atoms): 11 to 64 s each on 4 vCPUs (AMD EPYC, Intel Xeon).", "PBE0-D3(BJ) relaxations and vibrations, in the DFT code, 2 runs (15 to 19 atoms): 197 to 511 s each on 8 vCPUs (AMD EPYC).", "single points in four functionals, with PBE0's charges and bond orders, in the DFT code, 2 runs (15 to 19 atoms): 177 to 237 s each on 8 vCPUs (AMD EPYC).", "PBE0-D3(BJ) relaxations and vibrations, in the DFT code (4 atoms): 7 s on 4 vCPUs (AMD EPYC).", "single points in four functionals, with PBE0's charges and bond orders, in the DFT code (4 atoms): 15 s on 4 vCPUs (AMD EPYC).", "CCSD(T) in a triple-zeta basis, and MP2 in a quadruple-zeta one, in the DFT code, 2 runs (15 to 19 atoms): 225 to 1,478 s each on 16 vCPUs (AMD EPYC, Intel Xeon).", "CCSD(T) in a triple-zeta basis, and MP2 in a quadruple-zeta one, in the DFT code (4 atoms): 3 s on 4 vCPUs (AMD EPYC).", "PBE0-D3(BJ) single points of the two unrelaxed fragments, in the DFT code (15 atoms): 52 s on 4 vCPUs (AMD EPYC)."]}